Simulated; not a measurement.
{"formula": "EuTc2O8", "space_group": "P-3m1", "property": "electric field gradients and quadrupole couplings", "method": {"name": "r²SCAN+rVV10", "program": "dft", "known_error": "In our tests on 74 crystals, none a known magnet or with a U, 83 quadrupole couplings lay typically 10% from the measured ones, but small ones can be far off, and in four salts with nearly degenerate d orbitals Fe's Mössbauer splittings were mostly 1.6 to 3 times too large."}, "notes": ["The gradients are for atoms at rest. Vzz is the tensor's principal value of largest size. A coupling is the size of eQVzz/h, for the isotope's tabulated quadrupole moment Q (Stone, IAEA, INDC(NDS)-0833, 2021). A site's number counts its element's sites in the structure's order.", "Spin–orbit coupling is left out, which can move the gradients at and beside Eu. In our tests it moved some heavy elements' by next to nothing, and Bi's in Bi₂Se₃ by over half.", "The gradients are those of the magnetic state, whose order, uneven filling of the orbitals or slight distortion can give a site a gradient or an asymmetry that the structure's symmetry forbids. Where it makes a site's atoms differ, the largest is given. An NQR line leaves out the hyperfine field of that order, which would split it.", "The remaining notes are on the crystal's structure and ground state.", "r²SCAN can make the volume of a compound of divalent Eu 5% too small."], "caution": "Some of these results are doubtful; see the notes after them.", "values": {"sites": {"Eu": {"Vzz_1e21_V_per_m2": null}, "Tc": {"Vzz_1e21_V_per_m2": 4.83, "asymmetry": 0.0, "isotope": "99Tc", "quadrupole_coupling_size_MHz": 15.1, "highest_NQR_line_MHz": 2.51}, "O1": {"Vzz_1e21_V_per_m2": 3.08, "asymmetry": 0.0, "Vzz_axis": "along c (towards a neighbouring Tc)", "isotope": "17O", "quadrupole_coupling_size_MHz": 1.91, "highest_NQR_line_MHz": 0.573}, "O2": {"Vzz_1e21_V_per_m2": 4.21, "asymmetry": 0.25, "Vzz_axis": "towards a neighbouring Tc", "isotope": "17O", "quadrupole_coupling_size_MHz": 2.61, "highest_NQR_line_MHz": 0.773}}}, "structure": {"cell": {"a": 6.366, "c": 4.9}, "sites": [["Eu", "1a", 0, 0, 0], ["Tc", "2d", "1/3", "2/3", 0.3637], ["O", "2d", "1/3", "2/3", 0.7095], ["O", "6i", 0.1841, 0.8159, 0.2555]], "relaxed_in": "r²SCAN+rVV10", "starting_structure": "a guess, made by putting other elements into another crystal's structure, and relaxing or resizing it with learned potentials"}, "ground_state": {"method": "r²SCAN+rVV10", "program": "dft", "energy_above_hull_meV_per_atom": 6, "magnetic_order": "ferromagnetic", "kind_of_order_is_decided_in_this_method": false}, "notes_on_the_results": {"notes": ["In 10²¹ V/m², Vzz comes out as +8.29 (asymmetry 0.00) at Eu. That isn't given as a value, since the f shell isn't half full, and this calculation can't be relied on for which of its orbitals are filled.", "By Löwdin's projections, O1's p orbital along the axis of Vzz holds 1.46 electrons, and the two across it 1.59 each on average; O2's p orbital along the axis of Vzz holds 1.48 electrons, and the two across it 1.64 each on average. These counts move charge from anions to cations, so they compare only between sites with like neighbours, and to about 0.03 electron. In our tests an imbalance of under 0.2 electron followed the gradient poorly.", "At Tc, a coarser mesh of k-points may change the gradient by up to a quarter, or by 0.04 × 10²¹ V/m² where it is small.", "The remaining notes are on the crystal's structure and ground state.", "The crystal's relaxation moved far from the starting structure.", "The magnetic order is undecided, since the lowest states are too close to rank with confidence.", "r²SCAN puts europium's filled 4f states too high, which often closes a gap, and then makes its magnetic order unreliable. In that functional the crystal's electrons nearly fill whole bands, so the real one may well be a semiconductor.", "r²SCAN+rVV10 can choose the wrong magnetic order in a metal."]}, "run_times": {"this_property": ["r²SCAN+rVV10 single point with electric field gradients, 2 runs (11 atoms, spin-polarised): 17 s (576 k-points) and 35 s (1,300 k-points) on 16 vCPUs (AMD EPYC).", "r²SCAN+rVV10 single point (11 atoms, 576 k-points, spin-polarised): 74 s on 16 vCPUs (Intel Xeon).", "Together these used 34 vCPU-minutes."]}}